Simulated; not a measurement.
{"material": "amorphous Si₃N₄", "nominal_atomic_percent": {"N": 57.14, "Si": 42.86}, "how_its_cells_were_made": "The learned potential PET-MAD-S 1.6 cooled 6 melts of about 98 atoms (starting temperature 3700 to 4200 K) at 82 to 93 K/ps, with its pressure corrected to DFT's, to 45% of their starting temperature, and then to 300 K in a few ps. VASP, in r²SCAN+rVV10 without spin, then relaxed each glass's atoms and volume at 0 K. Springs kept the hot anions from pairing. So fast a quench leaves more disorder than a real glass has, and the composition may really crystallise or unmix.", "cell": "Number 3 of 6. One cell's values scatter about the glass's.", "atoms_in_the_cell": {"N": 56, "Si": 42}, "structure": {"method": "A learned potential's quench, last relaxed in r²SCAN+rVV10 by our DFT code.", "cubic_cell_side_angstrom": 10.108, "positions_angstrom": {"N": [[6.65, 6.48, 1.4], [0.84, 7.81, 3.54], [9.88, 0.3, 5.4], [8.83, 1.1, 0.74], [2.02, 3.45, 7.62], [7.12, 1.23, 2.87], [6.36, 3.75, 6.09], [2.22, 9.79, 9.56], [6.84, 9.73, 7.99], [9.6, 3.34, 9.16], [4.61, 8.15, 2.35], [8.26, 7.8, 6.5], [7.73, 3.55, 1.04], [6.29, 9.88, 0.77], [1.64, 7.27, 9.15], [3.98, 6.12, 0.31], [3.19, 6.1, 7.62], [1.04, 7.35, 6.11], [4.55, 8.57, 9.74], [7.24, 4.05, 3.39], [4.86, 4.01, 8.44], [9.93, 3.2, 2.58], [1.29, 5.0, 4.17], [5.23, 2.81, 1.16], [8.36, 8.78, 2.47], [8.88, 1.42, 7.38], [9.24, 5.98, 10.04], [0.53, 0.44, 2.74], [0.34, 8.34, 0.89], [5.12, 2.37, 3.8], [6.5, 7.31, 4.11], [9.81, 9.16, 8.25], [1.55, 2.29, 4.81], [3.91, 1.83, 6.09], [3.64, 0.66, 1.76], [1.66, 0.93, 7.33], [8.27, 5.66, 5.44], [9.14, 3.16, 5.16], [3.86, 1.51, 9.22], [7.05, 1.25, 5.7], [0.02, 5.63, 7.51], [7.39, 7.81, 9.28], [1.32, 1.97, 0.44], [2.34, 4.32, 9.82], [6.81, 2.19, 8.9], [5.71, 6.27, 6.66], [2.82, 3.42, 2.48], [5.13, 9.76, 4.59], [3.95, 5.55, 2.66], [1.42, 5.86, 1.61], [9.01, 5.99, 2.72], [3.86, 9.34, 7.17], [7.43, 5.14, 8.6], [2.39, 9.73, 4.8], [3.83, 4.53, 5.29], [3.64, 7.36, 4.94]], "Si": [[0.1, 1.74, 1.65], [2.89, 4.97, 1.26], [8.75, 1.58, 5.66], [8.59, 4.3, 2.31], [7.68, 0.13, 1.69], [0.57, 6.69, 0.45], [8.24, 2.49, 9.91], [7.64, 7.17, 2.71], [3.02, 4.63, 3.74], [4.85, 3.13, 5.38], [4.07, 2.29, 2.35], [0.46, 3.45, 4.19], [6.17, 0.97, 4.26], [1.47, 6.54, 7.55], [7.05, 6.86, 5.69], [4.9, 6.56, 1.69], [1.11, 0.66, 4.38], [8.16, 8.61, 7.97], [3.08, 0.28, 8.18], [3.86, 0.05, 5.71], [4.96, 8.16, 4.01], [4.68, 9.43, 1.25], [0.01, 8.91, 2.46], [3.22, 4.42, 8.37], [6.18, 9.01, 9.39], [1.21, 3.13, 9.26], [5.21, 2.59, 9.5], [1.99, 8.07, 4.85], [6.15, 4.75, 7.52], [0.61, 6.15, 3.08], [6.59, 2.88, 2.27], [9.49, 6.6, 6.23], [7.2, 1.18, 7.52], [7.53, 6.31, 9.98], [9.14, 4.91, 8.7], [2.71, 1.02, 0.36], [2.25, 2.27, 6.42], [7.7, 4.11, 5.02], [0.08, 0.35, 7.15], [3.51, 7.25, 9.27], [0.84, 8.89, 9.49], [4.12, 6.12, 6.03]]}}, "density": {"method": "The volume that VASP's r²SCAN+rVV10 gave after the learned potential's quench.", "known_error": "It was 4% from the measured density (root mean square) in 45 oxide glasses and dense films.", "g_per_cm3": 3.16}, "thermal_conductivity": {"method": "Calculated by the harmonic theory of Allen and Feldman, in r²SCAN+rVV10 without spin, by our plane-wave PAW DFT code. That relaxed the cell's atoms again at its volume, to 0.003 eV/Å, and found its force constants by perturbation theory, at 500 eV and Γ. They were interpolated to 4×4×4 wavevectors, with the long-ranged forces of the Born charges. A mode's diffusivity sums its couplings to the others by the heat flux, and we gave that sum's delta function a Gaussian's standard deviation of 2 meV, which is four spacings of the lower half of the modes. The modes have Bose–Einstein statistics, and the structure is frozen at every temperature. Anharmonicity, the long free paths of sound waves, any electrons' heat and a film's interfaces are left out.", "known_error": "It usually reads low, and it failed its check on films. For about 55 bulk oxide glasses at room temperature, it gave a median 0.8 of the measured value, and 0.65 to 1.1 for eight in ten. About a quarter of those were measured as diffusivities, which we multiplied by our own heat capacities. For 19 oxide and nitride films the median was 0.8 too, but that range was 0.5 to 1.6, and it predicted the changes between one laboratory's films no better than assuming none. In–Zn and In–Ga–Zn oxides read 0.45 to 0.75, and no oxide of Hf or Zr could be checked. Other temperatures are nearly unchecked, and the cold values can be much lower still, as Si₃N₄'s was at 100 K.", "cautions": ["Some of these results are doubtful; see the notes after them."], "at_300_k_w_per_m_k": 1.57, "along_x_y_and_z_at_300_k_w_per_m_k": [1.7, 1.48, 1.52], "by_temperature_w_per_m_k": {"100 K": 0.517, "150 K": 0.878, "200 K": 1.17, "250 K": 1.4, "300 K": 1.57, "400 K": 1.8, "500 K": 1.94, "600 K": 2.02}, "notes_on_the_results": {"cautions": ["In this cell, halving or doubling the Gaussian changes the value at 300 K by 10%.", "In this cell, halving or doubling the Gaussian changes the value at 100 K by 26%."]}}, "dielectric_response": {"method": "Perturbation theory in r²SCAN+rVV10 by our DFT code, on a shifted 2×2×2 mesh, with the ions' part from the harmonic modes at Γ. One soft mode can dominate that part in a cell.", "known_error": "These weren't themselves checked against measurements. In 356 oxide cells both constants were a median 2% above those of a method in VASP, whose static constant erred by about 25% against measured oxides. That one was 1.6 to 1.8 times too high for five of nine films with much La or Zr, and only 0.4 to 0.6 of the four highest measured constants, those of Nb₂O₅, SrTa₂O₆, LaLuO₃ and a bismuth borate.", "electronic_dielectric_constant": 4.27, "static_dielectric_constant": 8.64, "mean_born_charges_e": {"N": -2.5, "Si": 3.33}}, "run_times": ["r²SCAN+rVV10 relaxation, perturbation theory with a field and Allen–Feldman sums in our DFT code (98 atoms): 346 s on 16 vCPUs (AMD EPYC)."]}